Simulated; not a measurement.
{"formula": "Cu2ScGaO4", "space_group": "P-3m1", "property": "self-trapping of a carrier as a small polaron", "of": {"carrier": "electron"}, "method": {"name": "r²SCAN supercell at one k-point, searched from several distortions in PBEsol, with the carrier's self-interaction avoided by taking its energy from an orbital of the distorted, neutral cell and its forces from a run with a twentieth of it", "program": "VASP 6.6.1, with our DFT code for the permittivities", "known_error": "In 34 cases in oxides and halides, of which only three were free holes, it agreed with measurement on whether a carrier traps itself."}, "notes": ["A starting distortion around a single atom was calculated for Sc and Cu, and for no other element.", "Only a few of the crystal's bonds and sites were distorted, so a trap elsewhere isn't ruled out.", "The remaining notes are on the crystal's structure and ground state.", "r²SCAN binds monovalent Cu in oxides too weakly against divalent Cu and the metal, by about 0.1 eV for each Cu atom in our test against measurement. So it makes Cu₂O unstable against CuO and Cu, though the real one is stable.", "r²SCAN puts Cu's and Ag's filled d levels too high, so such a compound's gap is typically 0.8 to 1.5 eV too narrow, and can close."], "structure": {"cell": {"a": 3.092, "c": 11.411}, "sites": [["Cu", "2d", "1/3", "2/3", 0.2538], ["Sc", "1a", 0, 0, 0], ["Ga", "1b", 0, 0, 0.5], ["O", "2d", "1/3", "2/3", 0.0937], ["O", "2d", "1/3", "2/3", 0.4154]], "relaxed_in": "r²SCAN", "starting_structure": "a calculated one from the Open Quantum Materials Database"}, "values": {"trapping_energy_eV": 0.0}, "ground_state": {"method": "r²SCAN", "program": "our DFT code", "energy_above_hull_meV_per_atom": 38, "magnetic_order": "none"}, "notes_on_the_results": {"notes": ["The supercell has 96 atoms, and its images lie 10.7 Å apart. In that cell, at one mean-value k-point, away from Γ, VASP relaxed three starting distortions with PBEsol, in which none bound the electron, and then the likeliest of them with r²SCAN. In r²SCAN, at that k-point, the undistorted cell's lowest empty orbital is 39% on Cu, 30% on Ga and 27% on O, counting only what lies within spheres about the atoms, which would miss much of it if it is s-like.", "No self-trapped electron was found. From the likeliest starting structure it spread too far to count as localised in both functionals, even when the forces that it exerts on the atoms were artificially increased. So the trapping energy is given as 0. A large polaron, wider than the cell, isn't ruled out."]}, "run_times": {"this_property": ["Our DFT code, r²SCAN single point (8 atoms, 144 k-points): 5 s on 4 vCPUs (AMD EPYC).", "Our DFT code, r²SCAN DFPT Γ-point phonons, permittivity and Born charges with their ground state (8 atoms, 225 k-points, further k-points of its own for the field's response): 17 s on 16 vCPUs (AMD EPYC)."]}}